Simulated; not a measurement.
{"material": "amorphous SiO₂/largely crystalline HfO₂ with an oxide layer of 75% Al and 25% Li", "family": "dipole layers between amorphous silica and largely crystalline hafnia", "design": {"dopant": "Al", "codopant": "Li", "share": 25}, "added_cations_1e14_per_cm2": {"Al": 5.44, "Li": 1.81}, "method": "Learned potentials made this structure. NEP89 quenched the two films, and PET-MAD relaxed them, and then, with every mass set to 25 u, melted the middle of the stack at 5000 K, held it at 3200 K for 4.5 ps, cooled it to 1400 K in 9 ps and then to 100 K, and relaxed it. r²SCAN at 500 eV (PAW, Γ point, dipole correction) then relaxed it for up to 12 steps, towards 0.12 eV/Å. Atoms tagged 0 stayed where the potentials put them, and those tagged 2 moved as one body. The undoped stacks' and crystalline oxides' values were calculated beforehand in the DFT code, with the same PAW files. A threshold shift is the vacuum step of a blank, which is the same stack with a layer of HfO₂, less this stack's.", "check_against_measurements": "This method missed its check: for six elements, differences between mean shifts were 0.32 V off, where 0.25 was allowed and predicting no change gives 0.44. That supports a large change's direction, and not its size. The other quantities are unchecked. Measured with Al alone, in other stacks: +40 mV for each 10¹⁴/cm² (Suarez-Segovia et al., IEEE Electron Device Letters), and +0.12 V for 0.56 nm of its oxide (Zheng et al., IEEE Transactions on Electron Devices, 2022). No measured shift was compared for Li.", "limits": "There is no silicon channel, gate metal or fixed charge, and the layer was put at the interface by hand. The potentials have no explicit long-range electrostatics. PET-MAD's energies favour large dipoles more than r²SCAN's do, so it probably exaggerates differences between layers. The slab's free faces can set its gap. The melt's height is fixed by an assumed volume for each oxide, which the added thickness mostly repeats.", "note": "This is one small glass. Its step scatters from glass to glass by 0.6 to 1.2 V, depending on the layer, so only the mean of many is a prediction. A state's shares are as the DFT code divides it among the atoms, and another division would give other shares.", "zero_of_the_shifts": "The blank only adds HfO₂ to HfO₂, which should shift nothing, yet its vacuum step lies 0.26 ± 0.05 V from that of the stack with no layer, for an unknown cause. So the zero of these shifts is unsure by about that much, and those from the blank were mostly more negative than the measured ones.", "threshold_shift_of_all_cells_V": {"mean": -0.305, "standard_error": 0.081, "cells": 128, "mean_from_the_stack_with_no_layer": -0.041}, "r2SCAN": {"vacuum_step_hafnia_less_silica_eV": -1.797, "slab_gap_eV": 4.423, "highest_filled_state_shares": {"O": 0.95, "Si": 0.02, "Hf": 0.01, "Al": 0.01, "Li": 0.01}, "lowest_empty_state_shares": {"O": 0.4, "Si": 0.0, "Hf": 0.6, "Al": 0.0, "Li": 0.0}, "threshold_shift_V": 0.502, "largest_force_left_eV_per_angstrom": 0.078, "dopants": {"Al": {"effective_coordination_number": 4.19, "oxygen_bond_angstrom": 1.792, "share_of_its_oxygens_on_Si": 0.55, "share_of_its_oxygens_on_Hf": 0.45}, "Li": {"effective_coordination_number": 4.1, "oxygen_bond_angstrom": 2.054, "share_of_its_oxygens_on_Si": 0.29, "share_of_its_oxygens_on_Hf": 1.0}}, "Si_O_Si_bridges": 41, "oxygens_on_one_Si": 14, "O_O_bonds": 0}, "structure_from_the_learned_potentials": {"cell_angstrom": [10.5, 10.5, 28.0], "elements": "O O Si O O O O Si O O O Si O O O Si O Si Si O O O O O O O Si O Si Si O O O Si O O Si O Si O Si O O O O Si O O Si O Si O O O O Si O O Si O O Si Si O O Si Si O Si Si O O O O Hf O O O O O O O O O Hf Hf O Hf Hf O O Hf O Hf O O O Hf O Hf Hf O O O O O O Hf Hf O O O Hf Hf O O Hf O Hf O O Hf O O O Hf O O O O Hf Hf O Hf O O O Hf O O O O Hf Hf O O O Al Al O Li O O O O Al Li Al O Al O Al", "tags": "100010011000011001001011001001101010111110011001111100111000010011110011221211122212221211122112112121212221221112121211222212211112221121112121111111111111111111", "positions_angstrom": [[6.451, 9.08, 9.883], [10.329, 9.98, 5.429], [3.38, 1.358, 6.132], [6.757, 5.049, 8.326], [0.864, 9.536, 9.873], [6.169, 8.656, 5.628], [4.841, 9.188, 7.811], [2.881, 0.133, 13.441], [5.548, 3.73, 12.924], [3.032, 5.545, 5.203], [8.821, 7.913, 5.505], [7.364, 7.682, 6.172], [7.902, 3.769, 6.357], [8.274, 7.152, 10.11], [2.88, 2.224, 10.205], [0.332, 0.782, 6.247], [10.494, 8.426, 7.537], [4.093, 2.056, 9.166], [10.331, 9.633, 8.626], [9.469, 2.91, 8.353], [9.27, 4.718, 10.55], [4.723, 3.605, 8.953], [5.004, 5.993, 10.171], [4.86, 0.666, 9.666], [10.488, 4.592, 6.649], [1.016, 7.548, 5.238], [10.166, 3.674, 9.66], [3.54, 8.05, 5.866], [9.413, 3.357, 6.792], [4.283, 7.172, 11.119], [2.405, 3.0, 14.899], [0.295, 0.471, 7.85], [0.326, 2.588, 10.666], [10.304, 8.426, 5.907], [5.261, 7.561, 12.332], [1.853, 0.997, 5.811], [9.136, 3.671, 14.206], [7.96, 8.452, 12.93], [1.784, 2.341, 11.353], [7.453, 5.76, 12.21], [1.532, 3.777, 13.786], [9.912, 2.078, 5.925], [6.963, 6.157, 5.868], [6.688, 3.904, 10.639], [0.867, 4.629, 9.117], [3.625, 4.202, 5.97], [1.872, 6.428, 7.369], [4.068, 1.218, 13.429], [7.752, 8.414, 9.238], [3.995, 8.493, 10.17], [5.756, 4.691, 9.558], [8.923, 2.818, 15.534], [3.558, 1.579, 7.739], [3.666, 2.724, 5.28], [8.119, 3.399, 12.979], [4.98, 9.538, 9.39], [2.501, 10.29, 14.99], [4.324, 0.111, 5.665], [2.386, 6.914, 5.885], [5.187, 4.408, 6.337], [7.48, 7.823, 7.771], [9.536, 8.231, 13.067], [4.714, 9.126, 6.209], [2.556, 3.998, 7.193], [10.395, 9.414, 12.488], [8.809, 6.121, 11.207], [6.893, 4.124, 12.222], [4.019, 5.252, 14.398], [6.7, 4.818, 6.714], [1.29, 4.928, 7.605], [9.871, 6.821, 12.188], [8.817, 9.62, 9.16], [6.269, 5.711, 22.732], [1.019, 8.465, 20.972], [4.445, 2.946, 14.378], [1.011, 5.738, 20.78], [2.3, 7.436, 14.911], [2.816, 1.647, 18.208], [6.377, 4.538, 19.1], [4.523, 8.467, 20.96], [4.522, 0.492, 20.775], [6.27, 0.461, 22.728], [9.953, 7.909, 14.616], [2.767, 5.713, 22.726], [9.772, 9.585, 21.269], [8.018, 1.748, 22.365], [1.039, 4.378, 17.175], [8.018, 6.997, 22.362], [1.184, 0.394, 18.631], [0.34, 1.6, 17.313], [0.328, 6.821, 16.759], [4.519, 1.75, 22.358], [4.518, 3.216, 20.969], [4.384, 0.533, 18.609], [4.62, 4.697, 17.152], [9.769, 8.15, 22.797], [6.493, 4.564, 15.53], [7.824, 0.56, 18.682], [6.267, 8.152, 22.784], [4.337, 6.002, 18.607], [4.519, 7.002, 22.353], [7.972, 7.213, 16.91], [6.267, 2.902, 22.793], [5.988, 1.704, 18.526], [1.015, 3.213, 20.969], [9.766, 5.708, 22.732], [8.025, 8.462, 20.971], [9.7, 8.465, 17.368], [9.764, 4.332, 21.262], [9.766, 2.9, 22.79], [6.196, 7.089, 18.795], [8.244, 2.357, 18.087], [8.025, 5.967, 18.751], [2.766, 4.333, 21.262], [9.729, 10.007, 19.028], [2.772, 8.152, 22.783], [2.842, 8.577, 16.466], [9.772, 0.46, 22.741], [9.839, 3.31, 17.275], [2.761, 4.754, 19.173], [2.767, 2.901, 22.789], [2.772, 9.584, 21.258], [8.025, 0.486, 20.784], [4.52, 5.737, 20.776], [9.78, 4.582, 19.128], [1.017, 1.748, 22.361], [2.774, 0.46, 22.726], [5.261, 2.316, 16.01], [1.081, 9.382, 17.2], [6.233, 9.716, 19.095], [6.42, 3.396, 17.309], [6.269, 4.333, 21.263], [8.016, 3.209, 20.969], [1.016, 6.999, 22.361], [7.949, 9.725, 17.131], [8.202, 4.76, 17.163], [8.017, 5.736, 20.78], [1.012, 5.834, 18.535], [4.538, 9.694, 17.042], [2.815, 9.758, 19.193], [1.015, 0.49, 20.78], [9.707, 7.238, 18.93], [6.276, 9.585, 21.258], [6.25, 8.489, 17.381], [1.678, 0.968, 12.27], [4.73, 7.23, 16.602], [2.979, 6.588, 11.875], [7.82, 5.813, 15.658], [6.728, 7.29, 13.108], [0.061, 3.189, 13.625], [1.639, 1.366, 15.775], [2.669, 7.126, 18.097], [9.23, 5.272, 14.682], [2.755, 9.35, 12.482], [6.556, 6.834, 14.776], [2.915, 6.348, 13.587], [2.772, 3.512, 17.605], [5.164, 5.774, 15.591], [1.378, 5.393, 13.977], [1.278, 9.715, 11.538], [2.264, 3.538, 12.349], [0.534, 6.598, 15.032]]}, "structure_after_r2SCAN": {"cell_angstrom": [10.5, 10.5, 28.0], "elements": "O O Si O O O O Si O O O Si O O O Si O Si Si O O O O O O O Si O Si Si O O O Si O O Si O Si O Si O O O O Si O O Si O Si O O O O Si O O Si O O Si Si O O Si Si O Si Si O O O O Hf O O O O O O O O O Hf Hf O Hf Hf O O Hf O Hf O O O Hf O Hf Hf O O O O O O Hf Hf O O O Hf Hf O O Hf O Hf O O Hf O O O Hf O O O O Hf Hf O Hf O O O Hf O O O O Hf Hf O O O Al Al O Li O O O O Al Li Al O Al O Al", "tags": "100010011000011001001011001001101010111110011001111100111000010011110011221211122212221211122112112121212221221112121211222212211112221121112121111111111111111111", "positions_angstrom": [[6.426, 9.078, 9.883], [10.329, 9.98, 5.429], [3.38, 1.358, 6.132], [6.757, 5.049, 8.326], [0.823, 9.487, 9.884], [6.169, 8.656, 5.628], [4.841, 9.188, 7.811], [2.778, 0.083, 13.364], [5.526, 3.639, 12.785], [3.032, 5.545, 5.203], [8.821, 7.913, 5.505], [7.364, 7.682, 6.172], [7.902, 3.769, 6.357], [8.277, 7.195, 10.112], [2.852, 2.224, 10.192], [0.332, 0.782, 6.247], [10.494, 8.426, 7.537], [4.083, 2.061, 9.164], [10.331, 9.633, 8.626], [9.469, 2.91, 8.353], [9.276, 4.755, 10.531], [4.723, 3.605, 8.953], [4.967, 5.996, 10.119], [4.847, 0.67, 9.671], [10.488, 4.592, 6.649], [1.016, 7.548, 5.238], [10.153, 3.686, 9.649], [3.54, 8.05, 5.866], [9.413, 3.357, 6.792], [4.155, 7.151, 11.022], [2.384, 2.964, 14.93], [0.295, 0.471, 7.85], [0.281, 2.587, 10.661], [10.304, 8.426, 5.907], [5.085, 7.527, 12.273], [1.853, 0.997, 5.811], [9.023, 3.551, 14.117], [7.784, 8.452, 12.852], [1.734, 2.29, 11.32], [7.374, 5.745, 12.141], [1.45, 3.667, 13.822], [9.912, 2.078, 5.925], [6.963, 6.157, 5.868], [6.708, 3.892, 10.542], [0.872, 4.621, 9.118], [3.625, 4.202, 5.97], [1.872, 6.428, 7.369], [3.959, 1.171, 13.33], [7.738, 8.442, 9.225], [3.934, 8.497, 10.104], [5.737, 4.703, 9.524], [8.554, 2.738, 15.395], [3.558, 1.579, 7.739], [3.666, 2.724, 5.28], [8.141, 3.361, 12.787], [4.957, 9.544, 9.382], [2.363, 10.228, 14.897], [4.324, 0.111, 5.665], [2.386, 6.914, 5.885], [5.187, 4.408, 6.337], [7.48, 7.823, 7.771], [9.354, 8.263, 13.056], [4.714, 9.126, 6.209], [2.556, 3.998, 7.193], [10.261, 9.424, 12.509], [8.766, 6.131, 11.191], [6.869, 4.084, 12.117], [3.818, 5.189, 14.14], [6.7, 4.818, 6.714], [1.29, 4.928, 7.605], [9.772, 6.834, 12.241], [8.8, 9.65, 9.13], [5.974, 5.604, 22.503], [0.724, 8.358, 20.742], [4.391, 2.898, 14.25], [0.716, 5.63, 20.551], [2.018, 7.365, 14.69], [2.538, 1.466, 17.794], [6.053, 4.438, 18.884], [4.228, 8.36, 20.73], [4.227, 0.385, 20.545], [5.974, 0.354, 22.498], [9.687, 7.893, 14.624], [2.472, 5.605, 22.496], [9.477, 9.478, 21.04], [7.722, 1.641, 22.135], [0.755, 4.251, 16.943], [7.723, 6.89, 22.132], [0.881, 0.237, 18.4], [0.034, 1.487, 17.145], [0.092, 6.676, 16.575], [4.224, 1.642, 22.129], [4.223, 3.108, 20.74], [4.109, 0.419, 18.359], [4.35, 4.582, 16.885], [9.474, 8.042, 22.567], [6.226, 4.447, 15.313], [7.547, 0.424, 18.456], [5.972, 8.045, 22.554], [4.072, 5.851, 18.377], [4.224, 6.895, 22.124], [7.719, 7.082, 16.711], [5.972, 2.795, 22.564], [5.712, 1.594, 18.355], [0.72, 3.106, 20.739], [9.471, 5.601, 22.503], [7.73, 8.355, 20.742], [9.433, 8.341, 17.082], [9.469, 4.224, 21.032], [9.471, 2.793, 22.56], [5.914, 6.978, 18.552], [7.97, 2.243, 17.936], [7.757, 5.893, 18.54], [2.47, 4.226, 21.032], [9.44, 9.882, 18.8], [2.477, 8.044, 22.553], [2.59, 8.463, 16.253], [9.477, 0.352, 22.511], [9.564, 3.192, 17.111], [2.49, 4.611, 18.935], [2.471, 2.794, 22.559], [2.477, 9.477, 21.028], [7.73, 0.379, 20.554], [4.225, 5.63, 20.547], [9.506, 4.462, 18.908], [0.722, 1.641, 22.131], [2.478, 0.353, 22.496], [5.153, 2.117, 15.83], [0.81, 9.247, 16.982], [5.956, 9.597, 18.86], [6.197, 3.261, 17.134], [5.974, 4.226, 21.034], [7.72, 3.101, 20.74], [0.721, 6.892, 22.131], [7.668, 9.61, 16.884], [7.914, 4.65, 16.984], [7.721, 5.629, 20.55], [0.75, 5.714, 18.314], [4.291, 9.574, 16.827], [2.542, 9.666, 18.969], [0.719, 0.383, 20.55], [9.432, 7.132, 18.696], [5.98, 9.477, 21.029], [5.982, 8.378, 17.132], [1.59, 0.904, 12.208], [4.447, 7.128, 16.356], [2.808, 6.545, 11.682], [7.577, 5.674, 15.489], [6.572, 7.259, 12.992], [0.0, 3.0, 13.784], [1.716, 1.335, 15.848], [2.413, 6.999, 17.901], [9.088, 5.178, 14.586], [2.648, 9.278, 12.436], [6.359, 6.743, 14.631], [2.672, 6.284, 13.391], [2.52, 3.43, 17.239], [4.918, 5.691, 15.374], [1.18, 5.276, 13.852], [1.16, 9.667, 11.548], [2.184, 3.43, 12.386], [0.222, 6.444, 14.848]]}, "run_times": ["melt and quench of 2 cells with the learned potential PET-MAD, 64 runs (162 atoms): 2,732 to 5,122 s each on 4 vCPUs (AMD EPYC, Intel Xeon).", "r²SCAN relaxation, 128 runs (162 atoms): 128 to 1,038 s each on 16 vCPUs (AMD EPYC, Intel Xeon).", "HSE06 single point, 4 runs (162 atoms): 562 to 957 s each on 16 vCPUs (AMD EPYC, Intel Xeon)."]}